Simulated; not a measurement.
{"fragment": "BHOC(CH3)(CHC(CH3)(O))", "formula": "BC5H8O2", "face": "Ir(100)", "about": "Part of a network of reactions for the thermal atomic layer deposition of Ir on itself. The slab was cut from the crystal at rev-vdW-DF2's lattice (a = 3.859 Å), and is 7.7 Å thick, with its lowest 60% of atoms held. In rev-vdW-DF2 its surface energy is 22% above that of the lowest face that was tried, (111). In rev-vdW-DF2's tests of this slab with Cl, CO and an adatom, a finer k-mesh than the energies' moved an energy of adsorption by up to 0.009 eV (0.5%), a wider cell (where the site was the same) by 0.02 eV (0.9%), and more held layers by 0.06 eV (3.3%), where the percentages are of those energies' mean size. This face is as it was cut. A real clean Ir(100) takes on a denser, nearly hexagonal top layer, which many adsorbates undo, and which wasn't calculated.", "method": "Plane-wave PAW DFT. rev-vdW-DF2 made the structures and vibrations, from starts that learned potentials proposed, and r²SCAN+rVV10, optB88-vdW and RPBE are single points on those structures. optB88-vdW is close kin to rev-vdW-DF2, so their agreement shows little, and RPBE has no dispersion, so it binds large fragments too weakly. A star marks what is adsorbed. Each fragment is alone in its cell on a clean face, where a film that grows is crowded and rough. Energies are electronic, with no zero-point energy unless they say so. The slab is Ir80, with its lowest 48 atoms held, in a cell of 1.19 nm² by 25 Å, with a dipole correction. Its k-mesh is 2×2 shifted for structures and 3×3 shifted for energies, which are extrapolated from a Gaussian smearing of 0.2 eV. Each energy had a search for lower electronic states. rev-vdW-DF2's also tested for a magnet, and the other methods have spin only where it found one. Free molecules and solids were relaxed in rev-vdW-DF2 too, in cells and meshes of their own, and each method has one cutoff for them and the slab. Atoms count as bonded within 1.22 times the sum of their covalent radii plus 0.1 Å, and hollows of different stacking aren't told apart. Wavenumbers are with the slab held still, so by the reduced mass the stretch of a bond to one of its atoms is too low, by up to about half where that atom is much the lighter.", "search": "The learned potential PET-MAD relaxed 112 starts, which were made by docking it at random sites. It then tried 96 changes to the lowest. Another learned potential relaxed 144 more starts. DFT relaxed 5 of the proposed structures.", "known_errors": ["Against 9 binding energies of H, O and small molecules on Ru, Rh and Ir, derived from measurements, the mean absolute error was 0.33 eV (29% of the mean size) in rev-vdW-DF2, 0.49 (43%) in r²SCAN+rVV10, 0.33 (29%) in optB88-vdW and 0.29 (25%) in RPBE. In rev-vdW-DF2, all of them were too strong. RPBE's error is mostly that of NH₃ and two alkanes, which it binds too weakly or not at all. In rev-vdW-DF2, 7 differences between them of over 0.2 eV (0.61 on average) were 25% off, and 100% had the right sign. So rev-vdW-DF2 missed our pass mark (0.2 eV and 25%, with differences under 50% off and 85% right in sign). Trends between faces are barely tested. No measured case had a halogen, a precursor or a large ligand, or was on Mo or a compound.", "A random 75 early fragments were searched again, about three times as hard and from another seed. In rev-vdW-DF2 that found a state over 0.1 eV lower (3% of a mean formation energy) in 6 of them, by at most 0.8 eV. The larger ones among them had had about 50 to 65 starts on PET-MAD, where later ones have 112."], "first_starts_that_became_something_else_on_PET-MAD": {"BOC(CH3)(CHC(CH3)(O))* + H*": 82, "cyclo[BHOC(CH3)CHC(CH3)O]*": 4, "cyclo[BHC(CH3)(O)CHC(CH3)O]*": 2, "cyclo[BC(CH3)(CHC(CH3)(O))O]* + H*": 2, "others": 2}, "formation_energy_eV": {"reaction": "BH3(g) + 2 H2O(g) + 5 CH4(g) → BHOC(CH3)(CHC(CH3)(O))* + 9.5 H2(g)", "rev-vdW-DF2": 1.31, "r²SCAN+rVV10": 1.5, "optB88-vdW": 1.31, "RPBE": 4.28, "range": "2.97 eV, 141% of their mean size (0.19 eV without RPBE)", "signs": "agree"}, "in_rev-vdW-DF2": {"bonded": "B to 1 Ir; C to 1 Ir (×3); O to 2 Ir", "bonds_to_the_slab_Å": {"B1–Ir(s)": [2.08], "C4–Ir(s)": [2.15], "C9–Ir(s)": [2.15], "C11–Ir(s)": [2.25], "O16–Ir(s)": [2.14, 2.17]}, "own_bonds_Å": {"B1–H2": 1.21, "B1–O3": 1.36, "O3–C4": 1.43, "C4–C5": 1.52, "C4–C9": 1.52, "C9–C11": 1.48, "C11–C12": 1.51, "C11–O16": 1.36}, "bader_charge_e": -0.23, "bader_charges_e": {"B1": 1.53, "O3": -1.3, "C4": 0.38, "C5": 0.03, "C9": -0.09, "C11": 0.5, "C12": 0.04, "O16": -0.98}, "work_function_eV": {"clean": 5.81, "with_it": 5.07}, "d_band_centre_of_the_bonded_atoms_when_clean_eV": -2.02, "largest_move_of_a_slab_atom_Å": 0.15, "wavenumbers_cm-1": "68 102 120 158 182 215 229 241 250 287 337 339 363 446 491 503 518 578 612 686 765 810 879 928 977 988 991 1028 1058 1122 1141 1213 1236 1308 1346 1349 1413 1416 1418 1425 2488 2914 2920 2976 3000 3003 3045 3051", "poses_and_their_eV_above_it_on_the_structures_mesh": [["B to 1 Ir; C to 1 Ir (×3); O to 1 Ir", -0.01], ["B to 1 Ir; C to 1 Ir (×3); O to 2 Ir", 0.0], ["B to 2 Ir; C to 1 Ir (×3); O to 1 Ir", 0.1]], "structure_Å": "B1 0.00 0.00 1.99; H2 -0.18 -0.99 2.66; O3 -0.02 1.18 2.67; C4 0.06 2.50 2.13; C5 1.01 3.26 3.04; H6 0.63 3.21 4.08; H7 2.00 2.79 3.02; H8 1.12 4.31 2.75; C9 -1.37 3.00 2.02; H10 -2.04 2.44 2.68; C11 -1.65 4.45 2.08; C12 -2.58 4.94 3.16; H13 -2.81 6.00 3.03; H14 -3.51 4.36 3.15; H15 -2.09 4.79 4.14; O16 -0.75 5.37 1.66; Ir(s) 0.61 -0.17 0.01; Ir(s) 0.62 2.55 0.06; Ir(s) -2.10 2.57 0.05; Ir(s) -2.22 5.33 0.10; Ir(s) 0.72 5.30 0.06"}, "run_times": ["a search for a fragment's poses with the learned potential PET-MAD (96 atoms): 920 s on 16 vCPUs (Intel Xeon).", "relaxations with a learned potential, and not DFT (96 atoms): 34 s on one shared H100.", "rev-vdW-DF2 relaxation of a slab, 6 runs (80 to 96 atoms): 58 to 888 s each on 16 vCPUs (AMD EPYC, Intel Xeon).", "rev-vdW-DF2 single point on a slab, with a search for lower electronic states, 4 runs (80 to 96 atoms): 29 to 1,366 s each on 16 vCPUs (AMD EPYC, Intel Xeon).", "r²SCAN+rVV10 single point on a slab, with a search for lower electronic states, 2 runs (80 to 96 atoms): 193 to 197 s each on 16 vCPUs (AMD EPYC).", "optB88-vdW single point on a slab, with a search for lower electronic states, 2 runs (80 to 96 atoms): 49 to 65 s each on 16 vCPUs (AMD EPYC).", "RPBE single point on a slab, with a search for lower electronic states, 2 runs (80 to 96 atoms): 56 to 62 s each on 16 vCPUs (AMD EPYC).", "rev-vdW-DF2 force constants of an adsorbate by finite differences in the DFT code, 3 runs (96 atoms): 994 to 1,209 s each on 16 vCPUs (AMD EPYC, Intel Xeon)."]}